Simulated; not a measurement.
{"formula": "Nb2BC", "space_group": "Cmcm", "property": "relaxed structure and formation energy", "method": {"name": "r²SCAN", "program": "dft", "known_error": "On alloys and other crystals with few anions or none in our tests, it missed measured formation enthalpies by 0.05 eV per atom and volumes by 1.5% on average. Its competing phases and elements may have used any of our builds. Put on one zero, their energies agreed within 0.13 meV per atom in nine of ten, but about one magnetic run in fifty ended in another state."}, "notes": ["A learned potential took the relaxation's first steps, and DFT finished it. No distortion of lower symmetry was looked for, except any that an order of spins or orbitals brings, so the crystal may be unstable against one.", "The hull is built from a list of measured and predicted phases of these elements, in the same method. Most of those were relaxed by a learned potential and then loosely by DFT, which in a few left the potential's cell as it was.", "In our tests the cohesive energies of 22 transition metals missed by 0.4 eV per atom on average, and a compound carries its elements' errors in proportion.", "The states at the Fermi level are averaged over about 0.1 eV.", "A label such as Nb1 counts that element's sites, in the structure's order.", "The formation energy is relative to bcc Nb, α-rhombohedral B and graphite.", "Our list of phases has no other structure of this formula, so none was compared."], "values": {"formation_energy_eV_per_atom": -0.731, "energy_above_hull_meV_per_atom": 33, "cohesive_energy_eV_per_atom": 7.4, "band_gap_eV": 0.0, "states_at_fermi_level_per_eV_per_atom": 0.34, "unenhanced_sommerfeld_coefficient_mJ_per_K2_per_mol_of_atoms": 0.79, "density_g_per_cm3": 7.52, "volume_Å3_per_atom": 11.51, "magnetic_order": "none", "dimensions_of_bonding": 3, "is_polar": false, "nearest_neighbours_Å": {"B–B": 1.83, "Nb–C": 2.14}, "neighbours": {"Nb1": "1 C at 2.14 Å, 6 B (2 at 2.39 and 4 at 2.40 Å) and 10 Nb (2 at 3.05, 6 at 3.14 and 2 at 3.22 Å)", "Nb2": "5 C (1 at 2.15 and 4 at 2.25 Å), 1 B at 3.03 Å and 12 Nb (4 at 3.08, 6 at 3.14 and 2 at 3.22 Å)", "B": "2 B at 1.83 Å (119° apart) and 6 Nb (2 at 2.39 and 4 at 2.40 Å)", "C": "6 Nb (1 at 2.14, 1 at 2.15 and 4 at 2.25 Å)"}, "lowest_mixture_of_other_formulas": [{"formula": "Nb7B4C4", "space_group": "Immm", "share_of_atoms": 0.417, "formation_energy_eV_per_atom": -0.755, "structure_is_from": "the Materials Project"}, {"formula": "Nb6C5", "space_group": "C2/m", "share_of_atoms": 0.306, "formation_energy_eV_per_atom": -0.699, "structure_is_from": "the Materials Project"}, {"formula": "NbB", "space_group": "Cmcm", "share_of_atoms": 0.278, "formation_energy_eV_per_atom": -0.851, "structure_is_from": "the Materials Project"}], "energy_above_that_mixture_meV_per_atom": 33}, "structure": {"cell": {"a": 3.223, "b": 18.186, "c": 3.143}, "sites": [["Nb", "4c", 0, 0.0718, 0.25], ["Nb", "4c", 0, 0.3077, 0.25], ["B", "4c", 0, 0.4744, 0.25], ["C", "4c", 0, 0.1894, 0.25]], "relaxed_in": "r²SCAN", "before_relaxation": {"source": "a calculated one from the Alexandria database", "space_group": "Cmcm", "cell": {"a": 3.232, "b": 18.343, "c": 3.156}, "sites": [["Nb", "4c", 0, 0.0719, 0.25], ["Nb", "4c", 0, 0.3076, 0.25], ["B", "4c", 0, 0.475, 0.25], ["C", "4c", 0, 0.1893, 0.25]]}}, "notes_on_the_results": {"notes": ["Through its 1 C, Nb1 shares corners with 5 Nb (Nb–C–Nb 91 to 180°). Through its 5 C, Nb2 shares edges with 8 Nb, and corners with 9 Nb (Nb–C–Nb 91 to 180°). That count leaves out B.", "The relaxed crystal is itself among the listed phases, one from Alexandria.", "No lower state came from starting with parallel spins."]}, "run_times": {"relaxation_and_ground_state": ["The learned potential PET-MAD, first guess at the structure, which DFT may not use (8 atoms): 17 s on 4 vCPUs (AMD EPYC).", "r²SCAN single point, 5 runs (8 atoms): from 4 s (336 k-points, light settings) to 12 s (900 k-points) on 4 vCPUs, summing to 40 s.", "r²SCAN relaxation (8 atoms, 384 k-points, 6 steps): 17 s on 4 vCPUs (Intel Xeon 6975P-C).", "r²SCAN relaxation (8 atoms, 900 k-points, 5 steps): 9 s on 16 vCPUs (Intel Xeon Platinum 8488C).", "r²SCAN single point with band energies (8 atoms, 528 k-points, bands at 398 k-points): 11 s on 4 vCPUs (Intel Xeon 6975P-C).", "Together these used 8.1 vCPU-minutes."]}}